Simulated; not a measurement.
{"formula": "Ba2Pt6GaSi", "space_group": "R-3m", "property": "orbital make-up of the electronic states", "method": {"name": "r²SCAN, with Löwdin's projections of the states", "program": "our DFT code", "known_error": "In our tests on 61 crystals, our DFT code and VASP agreed within 0.05 eV on a centre and 1 point on a share nine times in ten, but another choice of orbitals often changes a share by 10 to 60% of itself, and typically moves a centre by 0.1 eV, or by 0.3 for an early metal's d and 0.7 for a metal's p."}, "notes": ["Our DFT code projects the states on free atoms' orbitals, made orthogonal by Löwdin's method, and our own script averages over energy, so counts and shares are approximate.", "A shell's centre is the mean energy of the middle 80% of its filled states, over all its element's atoms, and its marks are the means around their 10% and 90% points. Its count includes its share of the bonds, so a formally empty shell has one too.", "Energies are from the Fermi level, and states are counted down to −12 eV, or −17 for Ba 5p, Ga 4s, Ga 4p and Si 3p. A shell may have gaps between its marks, so its centre is a mean and needn't be a level. Weight in a distant band can pull a mark far out, and the centre too.", "Densities of states are of both spins, and are converged to about 5%, except beside narrow peaks and in dips. Those at the Fermi level are averaged over about 0.1 eV, so beside a steep edge they take in its tail.", "The rest of the states lies in shells that aren't named, such as most elements' outer s, or in no orbital, as between the atoms. Most metals' empty p shells aren't projected on, so their neighbours' counts and shares take in part of that weight.", "The empty d shell of Ba is projected on for the shares, and not for the counts.", "The d shell of Ba is wide enough to take in part of the neighbours' states, so its weight at the Fermi level can be too high.", "These states are calculated without spin–orbit coupling, which would split Ba 5p and Pt 5d."], "values": {"filled_shells": {"Ba 5p": {"electrons_per_atom": 6.0, "centre_eV": -13.6, "lower_mark_eV": -13.8, "upper_mark_eV": -12.9}, "Pt 5d": {"electrons_per_atom": 9.1, "centre_eV": -3.27, "lower_mark_eV": -5.4, "upper_mark_eV": -1.5}, "Ga 4s": {"electrons_per_atom": 1.3, "centre_eV": -7.39, "lower_mark_eV": -8.7, "upper_mark_eV": -3.5}, "Ga 4p": {"electrons_per_atom": 2.5, "centre_eV": -3.43, "lower_mark_eV": -6.9, "upper_mark_eV": -0.9}, "Si 3p": {"electrons_per_atom": 3.0, "centre_eV": -4.38, "lower_mark_eV": -7.1, "upper_mark_eV": -0.8}}, "states_at_the_fermi_level_per_eV_per_atom": 0.52, "mean_states_per_eV_per_atom_in_ranges_from_the_fermi_level": {"−1.5 to 0 eV": 0.47, "−0.3 to 0 eV": 0.28, "0 to 0.3 eV": 0.54, "0 to 1.5 eV": 0.42}, "shares_at_the_fermi_level_percent": {"Pt 5d": 49, "Si 3p": 14, "Ba 5d": 13, "Ga 4p": 6, "the rest": 17}, "states_at_the_fermi_level_per_eV_per_atom_of_its_element": {"Ba 5d": 0.34, "Pt 5d": 0.43, "Ga 4s": 0.021, "Ga 4p": 0.33, "Si 3p": 0.71}}, "structure": {"cell": {"a": 6.633, "c": 16.818}, "sites": [["Ba", "6c", 0, 0, 0.2919], ["Pt", "18h", 0.1361, 0.8639, 0.12], ["Ga", "3a", 0, 0, 0], ["Si", "3b", 0, 0, 0.5]], "relaxed_in": "r²SCAN", "starting_structure": "a calculated one from the Alexandria database"}, "ground_state": {"method": "r²SCAN", "program": "our DFT code", "energy_above_hull_meV_per_atom": 32, "magnetic_order": "none"}, "notes_on_the_results": {"notes": ["Within 1.5 eV of the Fermi level the density of states, per eV and atom and averaged over about 0.1 eV, is highest (1.16) at −1.40 eV. Within 1.5 eV of the Fermi level it is lowest (0.18) at −0.30 eV."]}, "run_times": {"this_property": ["Our DFT code, r²SCAN single point with density of states, 2 runs (10 atoms, 7×7×7 k-mesh, 12×12×12 k-mesh for the density of states): 23 to 24 s each on 16 vCPUs (AMD EPYC).", "Of these, the runs added for the analysis of the shells (methods run: r²SCAN) used 6.4 vCPU-minutes.", "Of these, the runs added for the analysis of the Fermi level (methods run: r²SCAN) used 6.1 vCPU-minutes.", "A calculation may also rest on runs that weren't added for it."]}}